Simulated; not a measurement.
{"formula": "Ce2NBr3", "space_group": "I4_1/a", "property": "magnetic ground state among collinear orders", "method": {"name": "r²SCAN+U (U = 1 eV on Ce)", "program": "dft", "known_error": "On oxides and halides of Ce and uranium we have tested it on only two measured magnets, which are too few to give its error."}, "notes": ["The moments are spins alone, and a site's is that within a sphere whose radius is about 0.4 of its atom's shortest bond.", "A label such as Ce1 counts that element's sites, in the structure's order.", "The electrons with a U may settle in several states, and this is the lowest that a search found in this cell. The moment on Ce is the spin alone, without the orbital moment, which opposes the spin and is usually larger.", "In our tests on UO₂, CeO₂ and CeF₃, the gap in r²SCAN+U was about 1 to 3 eV too narrow (against the measured gaps in Chen and Kaltsoyannis, J. Phys. Chem. C 126, 11426, 2022; Lukens et al., Chemical Science, 2023; and Itoh et al., Journal of Luminescence, 2009)."], "caution": "Some of these results are doubtful; see the notes after them.", "structure": {"origin_choice": 2, "cell": {"a": 14.768, "c": 12.096}, "sites": [["Ce", "16f", 0.129, 0.0257, 0.2475], ["Ce", "16f", 0.1596, 0.4184, 0.449], ["N", "16f", 0.2211, 0.4937, 0.5989], ["Br", "16f", 0.0171, 0.0758, 0.6048], ["Br", "16f", 0.0418, 0.378, 0.8901], ["Br", "16f", 0.0804, 0.404, 0.1938]], "relaxed_in": "r²SCAN+U (U = 1 eV on Ce)", "starting_structure": "a measured one from the Crystallography Open Database"}, "values": {"magnetic_order": "antiferromagnetic", "kind_of_order_is_decided_in_this_method": false, "net_moment_μB_per_formula_unit": 0.0, "site_moments_μB": {"Ce1": [0.94, -0.94], "Ce2": [0.94, -0.94]}, "list_of_orders": [{"order": "the ground state's order (spins opposed in all of the Ce1–Ce2 pairs at 3.51 Å, none of the Ce2–Ce2 pairs at 3.95 Å, all of the Ce1–Ce1 pairs at 6.16 Å, none of the Ce1–Ce2 pairs at 6.31 Å and all of the Ce2–Ce2 pairs at 6.45 Å)", "energy_meV_per_magnetic_atom": -0.5}, {"order": "spins opposed in none of the Ce1–Ce2 pairs at 3.51 Å, all of the Ce2–Ce2 pairs at 3.95 Å, all of the Ce1–Ce1 pairs at 6.16 Å, all of the Ce1–Ce2 pairs at 6.31 Å and all of the Ce2–Ce2 pairs at 6.45 Å", "energy_meV_per_magnetic_atom": -0.5}, {"order": "spins opposed in none of the Ce1–Ce2 pairs at 3.51 Å, all of the Ce2–Ce2 pairs at 3.95 Å, none of the Ce1–Ce1 pairs at 6.16 Å, none of the Ce1–Ce2 pairs at 6.31 Å and none of the Ce2–Ce2 pairs at 6.45 Å", "energy_meV_per_magnetic_atom": -0.5}, {"order": "parallel spins", "energy_meV_per_magnetic_atom": 0}]}, "ground_state": {"method": "r²SCAN+U", "program": "dft", "energy_above_hull_meV_per_atom": 0}, "notes_on_the_results": {"notes": ["By their coarse meshes of k-points, the list's energies can be several meV off.", "The lowest orders that were compared lie within 1 meV per magnetic atom of each other, so in this method the crystal would order only below about 10 K, if at all, unless other pairs of spins couple more strongly.", "Learned potentials relaxed some other structures of this formula and put them higher, and DFT didn't calculate them, so one may still be lower.", "The magnetic order is undecided, since the lowest states are too close to rank with confidence. One of them has a net moment of 0.5 μB per formula unit, and the values are for another. Spins are opposed in all of the Ce1–Ce2 pairs at 3.51 Å and in none of the Ce2–Ce2 pairs at 3.95 Å. The pairs that Br bridges at over 140° are Ce–Br–Ce at 6.16 Å (144°) and 6.45 Å (168°), all opposed; and Ce–Br–Ce at 6.31 Å (169°), all parallel.", "This is the lowest state found from 82 collinear starts. The list's distances and energies, per Ce, are from rougher runs with fewer k-points, on the structure relaxed from parallel spins. With the full k-points, and relaxed only where that promised a gain, this state lies 0.5 meV per Ce below parallel spins. Relaxing this order promised next to no gain, so its structure is the one to which the parallel start relaxed. In the rougher runs, an opposed order at −0.5 meV per Ce has a gap in r²SCAN+U that is 0.08 eV wider than parallel spins'. The list leaves out further states, from −0.5 up."]}}